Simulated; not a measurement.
{"formula": "Ti5Si2Te", "space_group": "I4/mcm", "property": "relaxed structure and formation energy", "method": {"name": "r²SCAN", "program": "dft", "known_error": "On alloys and other crystals with few anions or none in our tests, it missed measured formation enthalpies by 0.05 eV per atom and volumes by 1.5% on average. Its competing phases and elements may have used any of our builds. Put on one zero, their energies agreed within 0.13 meV per atom in nine of ten, but about one magnetic run in fifty ended in another state."}, "notes": ["A learned potential took the relaxation's first steps, and DFT finished it. No distortion of lower symmetry was looked for, except any that an order of spins or orbitals brings, so the crystal may be unstable against one.", "The values with spin–orbit coupling rest on a further run, with no atom moved. All the others leave it out.", "The hull is built from a list of measured and predicted phases of these elements, in the same method. Most of those were relaxed by a learned potential and then loosely by DFT, which in a few left the potential's cell as it was.", "In our tests the cohesive energies of 22 transition metals missed by 0.4 eV per atom on average, and a compound carries its elements' errors in proportion.", "The states at the Fermi level are averaged over about 0.1 eV.", "A label such as Ti1 counts that element's sites, in the structure's order.", "Our list of phases has no other structure of this formula, so none was compared."], "values": {"formation_energy_eV_per_atom": -0.77, "energy_above_hull_meV_per_atom": 0, "cohesive_energy_eV_per_atom": 5.15, "band_gap_eV": 0.0, "states_at_fermi_level_per_eV_per_atom": 0.68, "unenhanced_sommerfeld_coefficient_mJ_per_K2_per_mol_of_atoms": 1.6, "density_g_per_cm3": 5.39, "volume_Å3_per_atom": 16.3, "magnetic_order": "none", "formation_energy_with_spin_orbit_eV_per_atom": -0.767, "band_gap_with_spin_orbit_eV": 0.0, "states_at_fermi_level_with_spin_orbit_per_eV_per_atom": 0.68, "dimensions_of_bonding": 3, "is_polar": false, "nearest_neighbours_Å": {"Si–Si": 2.45, "Ti–Si": 2.57, "Ti–Te": 2.78}, "neighbours": {"Ti1": "4 Si at 2.57 Å, 8 Ti at 3.00 Å and 2 Te at 3.02 Å", "Ti2": "3 Si (1 at 2.57 and 2 at 2.60 Å), 2 Te at 2.78 Å and 11 Ti at 3.00 to 3.48 Å", "Si": "1 Si at 2.45 Å and 8 Ti (4 at 2.57 and 4 at 2.60 Å)", "Te": "10 Ti (8 at 2.78 and 2 at 3.02 Å)"}, "lowest_mixture_of_other_formulas": [{"formula": "Ti2Si", "space_group": "I4/mcm", "share_of_atoms": 0.469, "formation_energy_eV_per_atom": -0.714, "structure_is_by_analogy": true}, {"formula": "Ti5Te4", "space_group": "I4/m", "share_of_atoms": 0.281, "formation_energy_eV_per_atom": -0.788, "structure_is_from": "the Materials Project"}, {"formula": "Ti5Si3", "space_group": "P6_3/mcm", "share_of_atoms": 0.25, "formation_energy_eV_per_atom": -0.802, "structure_is_from": "the Materials Project"}], "energy_above_that_mixture_meV_per_atom": -13}, "structure": {"cell": {"a": 6.574, "c": 12.066}, "sites": [["Ti", "4c", 0, 0, 0], ["Ti", "16l", 0.163, 0.663, 0.1426], ["Si", "8h", 0.368, 0.868, 0], ["Te", "4a", 0, 0, 0.25]], "relaxed_in": "r²SCAN", "before_relaxation": {"source": "a guess, made by putting other elements into another crystal's structure, and relaxing or resizing it with learned potentials", "space_group": "I4/mcm", "cell": {"a": 6.601, "c": 12.025}, "sites": [["Ti", "4c", 0, 0, 0], ["Ti", "16l", 0.1652, 0.6652, 0.1419], ["Si", "8h", 0.3698, 0.8698, 0], ["Te", "4a", 0, 0, 0.25]]}}, "notes_on_the_results": {"notes": ["The formation energy is relative to ω-Ti (lower in r²SCAN than its usual form), diamond Si and trigonal Te.", "The relaxed crystal is itself among the listed phases, one built by analogy with a form of Ti₅Si₂Sb.", "No lower state came from starting with parallel or opposed spins."]}, "run_times": {"relaxation_and_ground_state": ["The learned potential PET-MAD, first guess at the structure, which DFT may not use (16 atoms): 18 s on 4 vCPUs (AMD EPYC).", "r²SCAN single point, 8 runs (16 atoms): from 10 s (147 k-points, light settings) to 32 s (392 k-points) on 4 vCPUs (AMD EPYC), summing to 2.8 min.", "r²SCAN single point, 4 runs (spin-polarised, light settings): from 11 s to 15 s (both of those: 16 atoms, 147 k-points) on 16 vCPUs (AMD EPYC), summing to 51 s.", "r²SCAN relaxation (16 atoms, 147 k-points, 6 steps): 13 s on 16 vCPUs (AMD EPYC).", "r²SCAN single point with band energies (16 atoms, 200 k-points, bands at 90 k-points): 13 s on 16 vCPUs (AMD EPYC).", "r²SCAN single point with density of states (16 atoms, 75 k-points, 600-point k-mesh for the density of states): 10 s on 16 vCPUs (AMD EPYC).", "r²SCAN+SOC single point with density of states (16 atoms, 75 k-points, 600-point k-mesh for the density of states): 27 s on 16 vCPUs (AMD EPYC).", "Together these used 43 vCPU-minutes."]}}